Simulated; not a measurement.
{"material": "PtCoO₂ on AlN(0001)", "family": "contacts to nitride semiconductors", "design": {"semiconductor": "AlN", "face": "(0001)", "contact": "PtCoO2"}, "name": "PtCoO₂ on AlN(0001)", "semiconductor": "AlN", "semiconductor_face": "(0001)", "contact": "PtCoO2", "contact_structure": "delafossite", "contact_space_group": "R-3m", "spin": "none, so any magnetic order is left out", "terminating_element": null, "segregated_element": null, "method": "Periodic cells of alternating semiconductor and contact, each with two interfaces and its own orientation of the contact, which takes the strain. The learned potential PET-MAD chose each cell's endings and arrangement. Our DFT code then relaxed all but the semiconductor's middle in r²SCAN (PAW, 480 eV). A barrier joins r²SCAN's Fermi level to the bulk's HSE06 band edges through the electrostatic potential in that middle, with spin–orbit coupling in the valence edge. It is the named face's, and the interface energy is the mean of that face's and the opposite one's. The interface energy is against the bulk semiconductor and the strained contact, whose strain energy is the learned potential's, at the chemical potentials given, which are in the middle of any range that is left free, and against the pure element for any added atoms. That with no reservoir has each cell at the potentials that favour it least, of those that the two crystals allow. A relaxation has settled once its forces are under 0.12 eV/Å and the next step promises under 0.03 eV, or once they are under 0.35 eV/Å and two steps have gained under 0.03 eV.", "check_against_measurements": {"summary": "This method failed its comparison with measurements on such contacts. Against published electron barriers of 13 contacts on GaN and AlN, it was 1.16 eV off (root mean square), though studies of n-type and p-type layers differ by more than that among themselves. Within one study, the difference between two contacts was 1.00 eV off, which is worse than the 0.42 eV of predicting none. AlGaN₂, BN, most compounds and interface energies are unchecked. That comparison came before the search was made to favour stoichiometric faces, and a rerun of most of its cases was still worse than predicting none. The calculated gaps of GaN and AlN are 3.15 and 5.61 eV, against a measured 3.43 (Liu et al., MRS Proceedings) and 6.02 (Physical Review B 82, 075208, 2010). So these values are this method's, and aren't known to be a real contact's.", "properties": {}}, "notes": ["on this polar face the barrier is rough, as the potential's slope in the semiconductor's middle is followed in a straight line to the face", "every interface is clean and at 0 K; the search lets the outer 3 to 4 Å of each crystal mix, which for a reactive metal can take up most or all of the contact, as that may be only 11 Å thick", "the search is short and can miss the lowest arrangement, and the barriers have no image lowering or band bending", "the k-mesh is shifted to leave out the zone's centre, so states at a band's very edge aren't sampled; a negative barrier means that the Fermi level lies in the band, and its size is rough", "VASP supplied the band edges' small steps from the k-mesh to the true extrema, and the spin–orbit shift", "in choosing the cells, any more or less N than a stoichiometric face has was priced at whichever end of the semiconductor's range of chemical potentials favours it least", "the search could add or remove outer atoms, so the element that meets the contact needn't be the one that usually ends this face"], "caution": "Some of these results are doubtful; see the notes after them.", "electron_barrier_eV": 3.28, "hole_barrier_eV": 2.33, "hse06_band_gap_eV": 5.61, "interface_energy_J_per_m2": -3.57, "interface_energy_with_no_reservoir_J_per_m2": 0.0, "values_are": "means over the cells", "cells_without_a_result": 0, "barrier_standard_error_eV": 0.27, "barrier_standard_error_is": "from the 0.27 eV by which such a contact's cells usually scatter", "chemical_potentials_against_the_elements_eV": {"Al": -1.63, "N": -1.63, "Pt": -1.44, "Co": -1.44, "O": -0.72}, "cells": [{"contact_face": "(0001)", "contact_strains_percent": [-2.9, -2.9], "area_angstrom2": 58.5, "formula": "Al71Co27N63O54Pt18", "electron_barrier_eV": 3.28, "hole_barrier_eV": 2.33, "interface_energy_J_per_m2": -3.57, "rough_electron_barrier_at_the_opposite_face_eV": 2.88, "k_mesh": [4, 4, 1], "largest_force_eV_per_angstrom": 0.062, "relaxation_settled": true, "thickest_mixed_layer_angstrom": 1.8, "contact_atoms": 99, "contact_atoms_over_3.6_angstrom_from_the_semiconductors": 57, "structure_from_the_learned_potential": {"lattice_angstrom": [[-1.553, 8.069, 0.0], [-6.212, -5.38, 0.0], [-0.016, 2.79, 40.72]], "species": ["Co", "Co", "Co", "Co", "Co", "Co", "Co", "Co", "O", "O", "O", "O", "O", "O", "O", "O", "O", "Co", "Al", "O", "O", "O", "O", "O", "O", "O", "O", "O", "Al", "Al", "Al", "Al", "Al", "Al", "Al", "N", "N", "N", "N", "N", "N", "N", "Al", "Al", "Al", "Al", "Al", "Al", "Al", "N", "N", "N", "N", "N", "N", "N", "Al", "Al", "Al", "Al", "Al", "Al", "Al", "N", "N", "N", "N", "N", "N", "N", "Al", "Al", "Al", "Al", "Al", "Al", "Al", "N", "N", "N", "N", "N", "N", "N", "Al", "Al", "Al", "Al", "Al", "Al", "Al", "N", "N", "N", "N", "N", "N", "N", "Al", "Al", "Al", "Al", "Al", "Al", "Al", "N", "N", "N", "N", "N", "N", "N", "Al", "Al", "Al", "Al", "Al", "Al", "Al", "N", "N", "N", "N", "N", "N", "N", "Al", "Al", "Al", "Al", "Al", "Al", "Al", "N", "N", "N", "N", "N", "N", "N", "Al", "Al", "Al", "Al", "Al", "Al", "Al", "N", "N", "N", "N", "N", "N", "N", "Al", "Al", "Al", "Al", "Al", "Al", "Al", "O", "O", "O", "O", "O", "O", "O", "O", "O", "Co", "Co", "Co", "Co", "Co", "Co", "Co", "Co", "Co", "O", "O", "O", "O", "O", "O", "O", "O", "O", "Pt", "Pt", "Pt", "Pt", "Pt", "Pt", "Pt", "Pt", "Pt", "O", "O", "O", "O", "O", "O", "O", "O", "O", "Co", "Co", "Co", "Co", "Co", "Co", "Co", "Co", "Co", "O", "O", "O", "O", "O", "O", "O", "O", "O", "Pt", "Pt", "Pt", "Pt", "Pt", "Pt", "Pt", "Pt", "Pt"], "cartesian_positions_angstrom": [[-5.652, -3.662, -16.626], [-4.642, 3.514, -16.404], [-2.619, 5.273, -16.389], [-4.11, 0.77, -16.377], [-1.573, -0.121, -16.387], [-2.098, 2.569, -16.382], [-6.71, 1.678, -16.4], [-6.181, -1.026, -16.392], [-5.158, 1.996, -15.518], [-7.235, 0.181, -15.535], [-3.109, 3.778, -15.482], [-2.583, 1.069, -15.472], [-6.684, -2.597, -15.495], [-6.158, -5.091, -15.472], [-4.677, -0.664, -15.468], [-4.224, -3.433, -15.413], [-2.028, -1.594, -15.398], [-3.632, -1.848, -14.607], [-5.721, -3.726, -14.213], [-5.113, -2.219, -13.406], [-0.758, 1.334, -12.922], [-6.239, 3.338, -12.782], [-2.834, -1.368, -12.701], [-5.048, 0.718, -12.667], [-4.155, 4.287, -12.589], [-1.499, 4.234, -12.601], [-1.62, 6.574, -12.581], [-3.072, 1.886, -12.523], [-4.67, 2.579, -12.292], [-2.929, 5.446, -12.23], [-4.079, -2.87, -12.174], [-3.418, 0.201, -12.161], [-6.52, 0.038, -12.155], [-1.597, 2.615, -12.086], [-6.15, -5.28, -12.017], [-4.602, -2.706, -10.374], [-4.694, 2.661, -10.303], [-3.137, 0.016, -10.298], [-3.081, 5.407, -10.283], [-6.249, -0.024, -10.274], [-1.524, 2.664, -10.222], [-6.218, -5.347, -10.201], [-4.673, -0.91, -9.697], [-4.613, 4.451, -9.68], [-3.128, 1.797, -9.669], [-1.583, -0.889, -9.66], [-1.569, 4.474, -9.644], [-6.17, -3.558, -9.635], [-6.206, 1.773, -9.637], [-4.663, -0.909, -7.799], [-4.654, 4.478, -7.786], [-3.11, 1.793, -7.774], [-1.563, -0.889, -7.772], [-6.19, -3.575, -7.759], [-1.559, 4.478, -7.758], [-6.213, 1.783, -7.758], [-3.116, 0.001, -7.175], [-0.002, 0.001, -7.172], [-3.108, 5.384, -7.17], [-1.553, 2.686, -7.169], [-6.213, -0.011, -7.169], [-4.659, 2.688, -7.166], [-4.643, -2.688, -7.159], [-4.654, -2.689, -5.272], [-6.21, -0.005, -5.276], [-3.11, -0.001, -5.28], [-4.659, 2.69, -5.274], [-0.001, -0.001, -5.277], [-1.553, 2.686, -5.275], [-3.107, 5.38, -5.276], [-6.211, -3.588, -4.678], [-1.554, 4.481, -4.679], [-4.659, -0.897, -4.673], [-6.213, 1.791, -4.679], [-1.555, -0.896, -4.679], [-3.107, 1.792, -4.678], [-4.656, 4.482, -4.674], [-6.212, -3.586, -2.781], [-1.553, 4.483, -2.781], [-4.659, -0.897, -2.781], [-6.212, 1.793, -2.781], [-1.553, -0.897, -2.781], [-3.106, 1.793, -2.781], [-4.659, 4.483, -2.781], [-4.659, -2.69, -2.193], [-6.212, 0.0, -2.193], [-3.106, 0.0, -2.193], [-4.659, 2.69, -2.193], [0.0, 0.0, -2.193], [-1.553, 2.69, -2.193], [-3.106, 5.38, -2.193], [-4.659, -2.69, -0.294], [-6.212, 0.0, -0.294], [-3.106, 0.0, -0.294], [-4.659, 2.69, -0.294], [0.0, 0.0, -0.294], [-1.553, 2.69, -0.294], [-3.106, 5.38, -0.294], [-6.212, -3.586, 0.294], [-1.553, 4.483, 0.294], [-4.659, -0.897, 0.294], [-6.212, 1.793, 0.294], [-1.553, -0.897, 0.294], [-3.106, 1.793, 0.294], [-4.659, 4.483, 0.294], [-6.212, -3.586, 2.193], [-1.553, 4.483, 2.193], [-4.659, -0.897, 2.193], [-6.212, 1.793, 2.193], [-1.553, -0.897, 2.193], [-3.106, 1.793, 2.193], [-4.659, 4.483, 2.193], [-4.659, -2.69, 2.781], [-6.212, 0.0, 2.781], [-3.106, 0.0, 2.781], [-4.659, 2.69, 2.781], [0.0, 0.0, 2.781], [-1.553, 2.69, 2.781], [-3.106, 5.38, 2.781], [-4.659, -2.69, 4.682], [-6.215, -0.002, 4.684], [-3.106, -0.0, 4.682], [-4.656, 2.688, 4.684], [-0.0, 0.003, 4.684], [-1.553, 2.69, 4.682], [-3.106, 5.38, 4.682], [-6.212, -3.581, 5.277], [-1.558, 4.481, 5.276], [-4.66, -0.897, 5.271], [-6.212, 1.793, 5.269], [-1.554, -0.896, 5.271], [-3.102, 1.791, 5.277], [-4.659, 4.483, 5.271], [-6.212, 1.795, 7.168], [-1.551, -0.891, 7.17], [-4.663, -0.896, 7.17], [-4.656, 4.481, 7.17], [-1.564, 4.48, 7.18], [-6.21, -3.573, 7.181], [-3.097, 1.787, 7.181], [-6.22, -0.002, 7.75], [-4.651, 2.687, 7.75], [-6.211, -5.369, 7.75], [-4.647, -2.685, 7.768], [-3.11, -0.009, 7.767], [-3.114, 5.39, 7.768], [-1.553, 2.692, 7.788], [-6.236, 0.005, 9.649], [-4.649, 2.669, 9.65], [-6.198, -5.358, 9.65], [-4.619, -2.686, 9.67], [-3.126, -0.032, 9.669], [-3.126, 5.415, 9.67], [-1.553, 2.692, 9.714], [-6.212, 1.796, 10.178], [-1.594, 4.545, 10.285], [-6.14, -3.579, 10.281], [-3.137, 1.73, 10.284], [-4.706, -0.916, 10.293], [-4.616, 4.456, 10.292], [-1.551, -0.843, 10.291], [-3.109, -1.79, 12.047], [-1.125, -0.091, 12.026], [-5.572, -0.921, 12.027], [-6.216, 1.798, 12.025], [-4.184, 3.714, 12.028], [-1.98, 5.286, 12.04], [-5.312, -3.615, 12.039], [-3.59, 1.031, 12.038], [-1.559, 2.695, 12.202], [-5.731, 3.298, 13.076], [-5.158, 0.626, 13.075], [-1.547, 6.845, 13.076], [-4.655, -2.116, 13.1], [-2.618, -0.288, 13.1], [-3.608, 5.104, 13.102], [-0.986, 4.164, 13.146], [-3.118, 2.454, 13.145], [-0.569, 1.462, 13.144], [-7.266, 2.948, 14.079], [-4.695, 2.131, 14.078], [-6.687, 0.312, 14.079], [-4.16, -0.594, 14.08], [-5.172, 4.773, 14.083], [-3.103, 6.594, 14.083], [-2.131, 1.209, 14.117], [-6.196, -2.44, 14.119], [-2.557, 3.932, 14.12], [-6.723, 0.302, 16.102], [-2.584, 3.899, 16.124], [-6.214, -2.409, 16.122], [-4.678, 2.106, 16.099], [-2.095, 1.2, 16.118], [-7.261, 2.975, 16.103], [-4.154, -0.601, 16.096], [-3.112, 6.581, 16.103], [-5.18, 4.778, 16.103], [-6.741, 0.3, 18.102], [-2.598, 3.886, 18.115], [-6.223, -2.392, 18.112], [-4.669, 2.1, 18.094], [-2.072, 1.198, 18.104], [-7.26, 2.99, 18.103], [-4.15, -0.602, 18.091], [-3.113, 6.577, 18.104], [-5.182, 4.781, 18.104], [-6.222, 1.797, 19.104], [-2.081, 5.383, 19.114], [-5.702, -0.894, 19.102], [-4.151, 3.586, 19.116], [-1.565, 2.688, 19.117], [-5.185, -3.589, 19.109], [-3.631, 0.899, 19.091], [-1.046, 0.001, 19.112], [-3.113, -1.791, 19.104], [-5.701, 3.286, 20.101], [-1.56, 6.876, 20.096], [-5.168, 0.61, 20.064], [-3.634, 5.081, 20.104], [-1.047, 4.187, 20.089], [-4.662, -2.095, 20.079], [-3.124, 2.375, 20.09], [-0.525, 1.493, 20.096], [-2.609, -0.285, 20.078], [-1.05, 4.172, 22.239], [-3.096, 2.395, 22.286], [-0.543, 1.489, 22.272], [-5.191, 0.605, 22.216], [-2.595, -0.296, 22.273], [-1.568, 6.878, 22.285], [-4.654, -2.078, 22.214], [-3.638, 5.092, 22.275], [-5.712, 3.275, 22.277]]}, "structure_relaxed_in_r2scan": {"lattice_angstrom": [[-1.553, 8.069, 0.0], [-6.212, -5.38, 0.0], [-0.019, 2.787, 40.895]], "species": ["Co", "Co", "Co", "Co", "Co", "Co", "Co", "Co", "O", "O", "O", "O", "O", "O", "O", "O", "O", "Co", "Al", "O", "O", "O", "O", "O", "O", "O", "O", "O", "Al", "Al", "Al", "Al", "Al", "Al", "Al", "N", "N", "N", "N", "N", "N", "N", "Al", "Al", "Al", "Al", "Al", "Al", "Al", "N", "N", "N", "N", "N", "N", "N", "Al", "Al", "Al", "Al", "Al", "Al", "Al", "N", "N", "N", "N", "N", "N", "N", "Al", "Al", "Al", "Al", "Al", "Al", "Al", "N", "N", "N", "N", "N", "N", "N", "Al", "Al", "Al", "Al", "Al", "Al", "Al", "N", "N", "N", "N", "N", "N", "N", "Al", "Al", "Al", "Al", "Al", "Al", "Al", "N", "N", "N", "N", "N", "N", "N", "Al", "Al", "Al", "Al", "Al", "Al", "Al", "N", "N", "N", "N", "N", "N", "N", "Al", "Al", "Al", "Al", "Al", "Al", "Al", "N", "N", "N", "N", "N", "N", "N", "Al", "Al", "Al", "Al", "Al", "Al", "Al", "N", "N", "N", "N", "N", "N", "N", "Al", "Al", "Al", "Al", "Al", "Al", "Al", "O", "O", "O", "O", "O", "O", "O", "O", "O", "Co", "Co", "Co", "Co", "Co", "Co", "Co", "Co", "Co", "O", "O", "O", "O", "O", "O", "O", "O", "O", "Pt", "Pt", "Pt", "Pt", "Pt", "Pt", "Pt", "Pt", "Pt", "O", "O", "O", "O", "O", "O", "O", "O", "O", "Co", "Co", "Co", "Co", "Co", "Co", "Co", "Co", "Co", "O", "O", "O", "O", "O", "O", "O", "O", "O", "Pt", "Pt", "Pt", "Pt", "Pt", "Pt", "Pt", "Pt", "Pt"], "cartesian_positions_angstrom": [[-5.663, -3.666, -16.657], [-4.62, 3.482, -16.461], [-2.59, 5.272, -16.443], [-4.121, 0.781, -16.445], [-1.575, -0.118, -16.447], [-2.094, 2.576, -16.45], [-6.699, 1.67, -16.427], [-6.191, -0.988, -16.441], [-5.149, 1.99, -15.527], [-7.235, 0.193, -15.518], [-3.096, 3.775, -15.527], [-2.59, 1.076, -15.534], [-6.686, -2.583, -15.547], [-6.159, -5.096, -15.484], [-4.709, -0.603, -15.448], [-4.221, -3.458, -15.461], [-2.013, -1.589, -15.435], [-3.654, -1.861, -14.729], [-5.74, -3.726, -14.246], [-5.107, -2.233, -13.444], [-0.75, 1.341, -12.918], [-6.229, 3.339, -12.768], [-2.824, -1.375, -12.632], [-5.043, 0.724, -12.634], [-4.146, 4.282, -12.579], [-1.506, 4.233, -12.564], [-1.621, 6.576, -12.558], [-3.066, 1.879, -12.461], [-4.665, 2.579, -12.292], [-2.94, 5.46, -12.218], [-4.071, -2.859, -12.205], [-3.415, 0.192, -12.142], [-6.521, 0.036, -12.172], [-1.586, 2.614, -12.077], [-6.144, -5.275, -12.026], [-4.606, -2.703, -10.37], [-4.694, 2.666, -10.281], [-3.14, 0.02, -10.262], [-3.079, 5.404, -10.256], [-6.248, -0.024, -10.264], [-1.52, 2.664, -10.2], [-6.219, -5.345, -10.195], [-4.675, -0.909, -9.692], [-4.617, 4.456, -9.683], [-3.127, 1.802, -9.665], [-1.583, -0.888, -9.657], [-1.566, 4.475, -9.644], [-6.165, -3.558, -9.633], [-6.207, 1.773, -9.638], [-4.665, -0.909, -7.784], [-4.657, 4.481, -7.776], [-3.111, 1.797, -7.759], [-1.563, -0.888, -7.758], [-6.189, -3.575, -7.747], [-1.559, 4.479, -7.746], [-6.215, 1.783, -7.748], [-3.117, 0.003, -7.177], [-0.002, 0.001, -7.171], [-3.108, 5.384, -7.173], [-1.553, 2.686, -7.17], [-6.215, -0.011, -7.168], [-4.661, 2.69, -7.17], [-4.644, -2.688, -7.158], [-4.654, -2.688, -5.265], [-6.21, -0.004, -5.27], [-3.112, -0.0, -5.275], [-4.66, 2.692, -5.27], [-0.002, 0.0, -5.272], [-1.552, 2.686, -5.27], [-3.107, 5.381, -5.272], [-6.211, -3.587, -4.68], [-1.554, 4.481, -4.682], [-4.659, -0.896, -4.676], [-6.213, 1.792, -4.682], [-1.556, -0.895, -4.682], [-3.107, 1.793, -4.682], [-4.656, 4.483, -4.676], [-6.212, -3.586, -2.781], [-1.553, 4.483, -2.781], [-4.659, -0.897, -2.781], [-6.212, 1.793, -2.781], [-1.553, -0.897, -2.781], [-3.106, 1.793, -2.781], [-4.659, 4.483, -2.781], [-4.659, -2.69, -2.193], [-6.212, 0.0, -2.193], [-3.106, 0.0, -2.193], [-4.659, 2.69, -2.193], [0.0, 0.0, -2.193], [-1.553, 2.69, -2.193], [-3.106, 5.38, -2.193], [-4.659, -2.69, -0.294], [-6.212, 0.0, -0.294], [-3.106, 0.0, -0.294], [-4.659, 2.69, -0.294], [0.0, 0.0, -0.294], [-1.553, 2.69, -0.294], [-3.106, 5.38, -0.294], [-6.212, -3.586, 0.294], [-1.553, 4.483, 0.294], [-4.659, -0.897, 0.294], [-6.212, 1.793, 0.294], [-1.553, -0.897, 0.294], [-3.106, 1.793, 0.294], [-4.659, 4.483, 0.294], [-6.212, -3.586, 2.193], [-1.553, 4.483, 2.193], [-4.659, -0.897, 2.193], [-6.212, 1.793, 2.193], [-1.553, -0.897, 2.193], [-3.106, 1.793, 2.193], [-4.659, 4.483, 2.193], [-4.659, -2.69, 2.781], [-6.212, 0.0, 2.781], [-3.106, 0.0, 2.781], [-4.659, 2.69, 2.781], [0.0, 0.0, 2.781], [-1.553, 2.69, 2.781], [-3.106, 5.38, 2.781], [-4.659, -2.69, 4.678], [-6.215, -0.002, 4.68], [-3.107, -0.001, 4.678], [-4.657, 2.688, 4.68], [-0.0, 0.003, 4.68], [-1.554, 2.69, 4.679], [-3.106, 5.38, 4.678], [-6.212, -3.582, 5.274], [-1.558, 4.48, 5.274], [-4.66, -0.897, 5.269], [-6.212, 1.793, 5.266], [-1.554, -0.896, 5.268], [-3.102, 1.791, 5.274], [-4.659, 4.483, 5.269], [-6.213, 1.793, 7.163], [-1.553, -0.893, 7.165], [-4.664, -0.898, 7.165], [-4.657, 4.48, 7.165], [-1.564, 4.48, 7.175], [-6.21, -3.576, 7.175], [-3.099, 1.786, 7.175], [-6.22, -0.004, 7.748], [-4.652, 2.685, 7.748], [-6.213, -5.371, 7.747], [-4.648, -2.688, 7.765], [-3.111, -0.011, 7.765], [-3.114, 5.388, 7.765], [-1.554, 2.69, 7.784], [-6.237, 0.004, 9.644], [-4.652, 2.667, 9.644], [-6.198, -5.361, 9.643], [-4.621, -2.69, 9.662], [-3.127, -0.035, 9.662], [-3.127, 5.414, 9.662], [-1.554, 2.69, 9.705], [-6.214, 1.793, 10.179], [-1.594, 4.541, 10.284], [-6.143, -3.582, 10.283], [-3.139, 1.729, 10.283], [-4.704, -0.922, 10.294], [-4.617, 4.458, 10.294], [-1.554, -0.846, 10.293], [-3.112, -1.795, 12.041], [-1.128, -0.094, 12.018], [-5.575, -0.928, 12.018], [-6.218, 1.793, 12.021], [-4.183, 3.71, 12.019], [-1.988, 5.28, 12.035], [-5.312, -3.613, 12.034], [-3.587, 1.022, 12.032], [-1.559, 2.689, 12.203], [-5.729, 3.296, 13.076], [-5.16, 0.618, 13.074], [-1.552, 6.843, 13.076], [-4.657, -2.115, 13.103], [-2.617, -0.295, 13.102], [-3.614, 5.098, 13.104], [-0.994, 4.161, 13.149], [-3.117, 2.442, 13.148], [-0.566, 1.463, 13.148], [-7.263, 2.945, 14.082], [-4.698, 2.122, 14.079], [-6.692, 0.311, 14.081], [-4.158, -0.597, 14.086], [-5.177, 4.771, 14.09], [-3.105, 6.584, 14.09], [-2.124, 1.199, 14.12], [-6.197, -2.435, 14.123], [-2.567, 3.923, 14.124], [-6.72, 0.302, 16.115], [-2.582, 3.899, 16.136], [-6.211, -2.409, 16.136], [-4.679, 2.108, 16.112], [-2.092, 1.2, 16.131], [-7.258, 2.975, 16.117], [-4.152, -0.6, 16.114], [-3.11, 6.581, 16.119], [-5.177, 4.779, 16.121], [-6.736, 0.301, 18.114], [-2.595, 3.887, 18.128], [-6.218, -2.389, 18.128], [-4.667, 2.105, 18.108], [-2.067, 1.2, 18.119], [-7.254, 2.994, 18.117], [-4.147, -0.601, 18.108], [-3.109, 6.579, 18.117], [-5.179, 4.783, 18.12], [-6.215, 1.797, 19.129], [-2.076, 5.384, 19.136], [-5.696, -0.891, 19.129], [-4.146, 3.586, 19.14], [-1.56, 2.69, 19.14], [-5.181, -3.584, 19.136], [-3.627, 0.902, 19.116], [-1.043, 0.005, 19.136], [-3.11, -1.786, 19.13], [-5.697, 3.288, 20.132], [-1.556, 6.877, 20.126], [-5.164, 0.613, 20.098], [-3.628, 5.084, 20.132], [-1.045, 4.188, 20.119], [-4.658, -2.09, 20.114], [-3.119, 2.377, 20.118], [-0.522, 1.497, 20.128], [-2.606, -0.282, 20.107], [-1.036, 4.181, 22.301], [-3.085, 2.415, 22.39], [-0.528, 1.494, 22.345], [-5.197, 0.6, 22.333], [-2.576, -0.305, 22.385], [-1.556, 6.887, 22.33], [-4.645, -2.068, 22.3], [-3.628, 5.093, 22.314], [-5.702, 3.28, 22.332]]}}], "notes_on_the_results": {"notes": ["in its cell the two crystals have mixed, so the interface isn't abrupt: the barrier there is that of the mixed layer found, and not of the contact's own crystal and face, and the interface energy includes the heat of that reaction, as far as this thin cell and short search let it go", "the search could add or remove atoms at the chemical potentials given, as if from a reservoir, and the interface energy includes what that gained; had the two crystals been their only source, with pure elements left over, the same cells would give 0.00 J/m², or less if those elements reacted in turn"]}, "run_times": ["structure search with the learned potential PET-MAD, 2 runs (103 to 233 atoms): 359 to 707 s each on 16 vCPUs (Intel Xeon).", "r²SCAN relaxation in our DFT code (233 atoms): 302 s on 16 vCPUs (AMD EPYC).", "r²SCAN single point in our DFT code (233 atoms): 1,838 s on 16 vCPUs (AMD EPYC)."]}